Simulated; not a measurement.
{"series": "Core levels after adsorption of ZrCp(NMe2)3 on β-Si₃N₄(0001)", "what_changes": "how the surface is ended", "about": "These values are gathered from the members' own records, and the series may have further members that aren't given here. A pair of members is compared in the methods that have both. The methods disagree on it if two put it in opposite orders, each by more than any stated margin, and it's otherwise too close to tell if one is within that margin. Signs are counted likewise. A percentage is null where the mean size is within the margin. Agreement between methods doesn't show that they're right.", "quantities": [{"quantity": "Zr 3d5/2 binding energy from the clean face's vacuum level, in eV", "methods_and_checks": ["Plane-wave PAW DFT in VASP 6.6.1, as the difference of total energies with and without a core hole, corrected on a surface for the hole's periodic images. Each functional takes the same structure, which r²SCAN+rVV10 in our DFT code relaxed, mostly from a learned potential's proposal. Each element's binding energies are tied to one measured line, so the functionals' agreement on their size shows little, and it's their changes between members that test them. The runs have a frozen core, and on our test molecules r²SCAN's 2p shifts of Al, Si, P and S were on average 6 to 7% larger than all-electron PySCF's, by up to 0.6 eV, and some metals' were off by as large a share or more. A small shift whose initial- and final-state parts nearly cancel can be off by a larger one. A member with unlike atoms of an element gives the sort that its note names. Unless the quantity names an element, that atom can be of another element from one member to the next, as the one that binds comes first. Outside metals each face has its own zero, its vacuum level, so a change of binding energy between faces includes that of their potentials, and spectra wouldn't show it as it stands. Members can differ in their site and coverage, and their own records have the known errors."], "members": [{"member": "bare β-Si₃N₄(0001)", "note": "3d5/2 of Zr in ZrCp(NMe2)3, bonded to 3 N and C, and to 3 N of the surface; its own record has a doubt; its sort is unchecked against measurements. Its energy was slow to settle, probably as electrons drifted into a level that the hole pulls down, so every functional's value may include some or all of that transfer.", "r²SCAN": 187.16, "HSE06": 187.2, "PBEsol": 186.82}, {"member": "β-Si₃N₄(0001) with 6.0 NH₂ and 6.0 NH per nm²", "note": "3d5/2 of Zr in ZrCp(NMe2)3 (which has no bond to the surface), bonded to 3 N and 5 C; its sort is unchecked against measurements", "r²SCAN": 184.9, "HSE06": 184.86, "PBEsol": 184.6}], "agreement": {"margin": 0.1, "all methods": {"on_each_member's_sign": {"agree": 2, "disagree": 0}, "on_each_pair's_order": {"agree": 1, "disagree": 0}}, "HSE06 against r²SCAN": {"on_each_member's_sign": {"agree": 2, "disagree": 0}, "on_each_pair's_order": {"agree": 1, "disagree": 0}, "mean_difference": 0.0, "mean_absolute_difference_as_percent_of_the_mean_size": 0.0, "mean_absolute_difference_in_changes_between_members_as_percent_of_their_mean_size": 3.5}, "PBEsol against r²SCAN": {"on_each_member's_sign": {"agree": 2, "disagree": 0}, "on_each_pair's_order": {"agree": 1, "disagree": 0}, "mean_difference": -0.32, "mean_absolute_difference_as_percent_of_the_mean_size": 0.2, "mean_absolute_difference_in_changes_between_members_as_percent_of_their_mean_size": 1.8}}}, {"quantity": "shift from free ZrCp(NMe2)3's Zr bonded to 3 N and 5 C, in eV", "methods_and_checks": ["Plane-wave PAW DFT in VASP 6.6.1, as the difference of total energies with and without a core hole, corrected on a surface for the hole's periodic images. Each functional takes the same structure, which r²SCAN+rVV10 in our DFT code relaxed, mostly from a learned potential's proposal. Each element's binding energies are tied to one measured line, so the functionals' agreement on their size shows little, and it's their changes between members that test them. The runs have a frozen core, and on our test molecules r²SCAN's 2p shifts of Al, Si, P and S were on average 6 to 7% larger than all-electron PySCF's, by up to 0.6 eV, and some metals' were off by as large a share or more. A small shift whose initial- and final-state parts nearly cancel can be off by a larger one. A member with unlike atoms of an element gives the sort that its note names. Unless the quantity names an element, that atom can be of another element from one member to the next, as the one that binds comes first. Outside metals each face has its own zero, its vacuum level, so a change of binding energy between faces includes that of their potentials, and spectra wouldn't show it as it stands. Members can differ in their site and coverage, and their own records have the known errors."], "members": [{"member": "bare β-Si₃N₄(0001)", "note": "3d5/2 of Zr in ZrCp(NMe2)3, bonded to 3 N and C, and to 3 N of the surface; counted from free ZrCp(NMe2)3's Zr bonded to 3 N and 5 C; its own record has a doubt; its sort is unchecked against measurements. Its energy was slow to settle, probably as electrons drifted into a level that the hole pulls down, so every functional's value may include some or all of that transfer.", "r²SCAN": 1.7, "HSE06": 1.8, "PBEsol": 1.63}, {"member": "β-Si₃N₄(0001) with 6.0 NH₂ and 6.0 NH per nm²", "note": "3d5/2 of Zr in ZrCp(NMe2)3 (which has no bond to the surface), bonded to 3 N and 5 C; counted from free ZrCp(NMe2)3's Zr bonded to 3 N and 5 C; its sort is unchecked against measurements", "r²SCAN": -0.56, "HSE06": -0.53, "PBEsol": -0.59}], "agreement": {"margin": 0.1, "all methods": {"on_each_member's_sign": {"agree": 2, "disagree": 0}, "on_each_pair's_order": {"agree": 1, "disagree": 0}}, "HSE06 against r²SCAN": {"on_each_member's_sign": {"agree": 2, "disagree": 0}, "on_each_pair's_order": {"agree": 1, "disagree": 0}, "mean_difference": 0.065, "mean_absolute_difference_as_percent_of_the_mean_size": 5.8, "mean_absolute_difference_in_changes_between_members_as_percent_of_their_mean_size": 3.1}, "PBEsol against r²SCAN": {"on_each_member's_sign": {"agree": 2, "disagree": 0}, "on_each_pair's_order": {"agree": 1, "disagree": 0}, "mean_difference": -0.05, "mean_absolute_difference_as_percent_of_the_mean_size": 4.4, "mean_absolute_difference_in_changes_between_members_as_percent_of_their_mean_size": 1.8}}}, {"quantity": "N 1s binding energy from the clean face's vacuum level, in eV", "methods_and_checks": ["Plane-wave PAW DFT in VASP 6.6.1, as the difference of total energies with and without a core hole, corrected on a surface for the hole's periodic images. Each functional takes the same structure, which r²SCAN+rVV10 in our DFT code relaxed, mostly from a learned potential's proposal. Each element's binding energies are tied to one measured line, so the functionals' agreement on their size shows little, and it's their changes between members that test them. The runs have a frozen core, and on our test molecules r²SCAN's 2p shifts of Al, Si, P and S were on average 6 to 7% larger than all-electron PySCF's, by up to 0.6 eV, and some metals' were off by as large a share or more. A small shift whose initial- and final-state parts nearly cancel can be off by a larger one. A member with unlike atoms of an element gives the sort that its note names. Unless the quantity names an element, that atom can be of another element from one member to the next, as the one that binds comes first. Outside metals each face has its own zero, its vacuum level, so a change of binding energy between faces includes that of their potentials, and spectra wouldn't show it as it stands. Members can differ in their site and coverage, and their own records have the known errors."], "members": [{"member": "bare β-Si₃N₄(0001)", "note": "1s of N in ZrCp(NMe2)3, bonded to 2 C and Zr, and to Si of the surface; its own record has a doubt; its sort is unchecked against measurements", "r²SCAN": 404.63, "HSE06": 404.7, "PBEsol": 404.77}, {"member": "β-Si₃N₄(0001) with 6.0 NH₂ and 6.0 NH per nm²", "note": "1s of N in ZrCp(NMe2)3 (which has no bond to the surface), bonded to 2 C and Zr; its sort is unchecked against measurements", "r²SCAN": 402.24, "HSE06": 402.27, "PBEsol": 402.4}], "agreement": {"margin": 0.1, "all methods": {"on_each_member's_sign": {"agree": 2, "disagree": 0}, "on_each_pair's_order": {"agree": 1, "disagree": 0}}, "HSE06 against r²SCAN": {"on_each_member's_sign": {"agree": 2, "disagree": 0}, "on_each_pair's_order": {"agree": 1, "disagree": 0}, "mean_difference": 0.05, "mean_absolute_difference_as_percent_of_the_mean_size": 0.0, "mean_absolute_difference_in_changes_between_members_as_percent_of_their_mean_size": 1.7}, "PBEsol against r²SCAN": {"on_each_member's_sign": {"agree": 2, "disagree": 0}, "on_each_pair's_order": {"agree": 1, "disagree": 0}, "mean_difference": 0.15, "mean_absolute_difference_as_percent_of_the_mean_size": 0.0, "mean_absolute_difference_in_changes_between_members_as_percent_of_their_mean_size": 0.8}}}, {"quantity": "shift from free ZrCp(NMe2)3's N bonded to 2 C and Zr, in eV", "methods_and_checks": ["Plane-wave PAW DFT in VASP 6.6.1, as the difference of total energies with and without a core hole, corrected on a surface for the hole's periodic images. Each functional takes the same structure, which r²SCAN+rVV10 in our DFT code relaxed, mostly from a learned potential's proposal. Each element's binding energies are tied to one measured line, so the functionals' agreement on their size shows little, and it's their changes between members that test them. The runs have a frozen core, and on our test molecules r²SCAN's 2p shifts of Al, Si, P and S were on average 6 to 7% larger than all-electron PySCF's, by up to 0.6 eV, and some metals' were off by as large a share or more. A small shift whose initial- and final-state parts nearly cancel can be off by a larger one. A member with unlike atoms of an element gives the sort that its note names. Unless the quantity names an element, that atom can be of another element from one member to the next, as the one that binds comes first. Outside metals each face has its own zero, its vacuum level, so a change of binding energy between faces includes that of their potentials, and spectra wouldn't show it as it stands. Members can differ in their site and coverage, and their own records have the known errors."], "members": [{"member": "bare β-Si₃N₄(0001)", "note": "1s of N in ZrCp(NMe2)3, bonded to 2 C and Zr, and to Si of the surface; counted from free ZrCp(NMe2)3's N bonded to 2 C and Zr (the mean of 3 such atoms, at 402.79 eV in r²SCAN, which lie from 402.59 to 402.92); its own record has a doubt; its sort is unchecked against measurements", "r²SCAN": 1.83, "HSE06": 1.89, "PBEsol": 1.78}, {"member": "β-Si₃N₄(0001) with 6.0 NH₂ and 6.0 NH per nm²", "note": "1s of N in ZrCp(NMe2)3 (which has no bond to the surface), bonded to 2 C and Zr; counted from free ZrCp(NMe2)3's N bonded to 2 C and Zr (the mean of 3 such atoms, at 402.79 eV in r²SCAN, which lie from 402.59 to 402.92); its sort is unchecked against measurements", "r²SCAN": -0.55, "HSE06": -0.54, "PBEsol": -0.59}], "agreement": {"margin": 0.1, "all methods": {"on_each_member's_sign": {"agree": 2, "disagree": 0}, "on_each_pair's_order": {"agree": 1, "disagree": 0}}, "HSE06 against r²SCAN": {"on_each_member's_sign": {"agree": 2, "disagree": 0}, "on_each_pair's_order": {"agree": 1, "disagree": 0}, "mean_difference": 0.035, "mean_absolute_difference_as_percent_of_the_mean_size": 2.9, "mean_absolute_difference_in_changes_between_members_as_percent_of_their_mean_size": 2.1}, "PBEsol against r²SCAN": {"on_each_member's_sign": {"agree": 2, "disagree": 0}, "on_each_pair's_order": {"agree": 1, "disagree": 0}, "mean_difference": -0.045, "mean_absolute_difference_as_percent_of_the_mean_size": 3.8, "mean_absolute_difference_in_changes_between_members_as_percent_of_their_mean_size": 0.4}}}, {"quantity": "C 1s binding energy from the clean face's vacuum level, in eV", "methods_and_checks": ["Plane-wave PAW DFT in VASP 6.6.1, as the difference of total energies with and without a core hole, corrected on a surface for the hole's periodic images. Each functional takes the same structure, which r²SCAN+rVV10 in our DFT code relaxed, mostly from a learned potential's proposal. Each element's binding energies are tied to one measured line, so the functionals' agreement on their size shows little, and it's their changes between members that test them. The runs have a frozen core, and on our test molecules r²SCAN's 2p shifts of Al, Si, P and S were on average 6 to 7% larger than all-electron PySCF's, by up to 0.6 eV, and some metals' were off by as large a share or more. A small shift whose initial- and final-state parts nearly cancel can be off by a larger one. A member with unlike atoms of an element gives the sort that its note names. Unless the quantity names an element, that atom can be of another element from one member to the next, as the one that binds comes first. Outside metals each face has its own zero, its vacuum level, so a change of binding energy between faces includes that of their potentials, and spectra wouldn't show it as it stands. Members can differ in their site and coverage, and their own records have the known errors."], "members": [{"member": "bare β-Si₃N₄(0001)", "note": "1s of C in ZrCp(NMe2)3, bonded to 3 H and N; the mean of 4 at 290.67 and 2 at 291.18 in r²SCAN; its own record has a doubt; its sort is unchecked against measurements", "r²SCAN": 290.84, "HSE06": 290.87, "PBEsol": 290.79}, {"member": "β-Si₃N₄(0001) with 6.0 NH₂ and 6.0 NH per nm²", "note": "1s of C in ZrCp(NMe2)3 (which has no bond to the surface), bonded to 3 H and N; its sort is unchecked against measurements", "r²SCAN": 289.8, "HSE06": 289.83, "PBEsol": 289.74}], "agreement": {"margin": 0.1, "all methods": {"on_each_member's_sign": {"agree": 2, "disagree": 0}, "on_each_pair's_order": {"agree": 1, "disagree": 0}}, "HSE06 against r²SCAN": {"on_each_member's_sign": {"agree": 2, "disagree": 0}, "on_each_pair's_order": {"agree": 1, "disagree": 0}, "mean_difference": 0.03, "mean_absolute_difference_as_percent_of_the_mean_size": 0.0, "mean_absolute_difference_in_changes_between_members_as_percent_of_their_mean_size": 0.0}, "PBEsol against r²SCAN": {"on_each_member's_sign": {"agree": 2, "disagree": 0}, "on_each_pair's_order": {"agree": 1, "disagree": 0}, "mean_difference": -0.055, "mean_absolute_difference_as_percent_of_the_mean_size": 0.0, "mean_absolute_difference_in_changes_between_members_as_percent_of_their_mean_size": 1.0}}}, {"quantity": "shift from free ZrCp(NMe2)3's C bonded to 3 H and N, in eV", "methods_and_checks": ["Plane-wave PAW DFT in VASP 6.6.1, as the difference of total energies with and without a core hole, corrected on a surface for the hole's periodic images. Each functional takes the same structure, which r²SCAN+rVV10 in our DFT code relaxed, mostly from a learned potential's proposal. Each element's binding energies are tied to one measured line, so the functionals' agreement on their size shows little, and it's their changes between members that test them. The runs have a frozen core, and on our test molecules r²SCAN's 2p shifts of Al, Si, P and S were on average 6 to 7% larger than all-electron PySCF's, by up to 0.6 eV, and some metals' were off by as large a share or more. A small shift whose initial- and final-state parts nearly cancel can be off by a larger one. A member with unlike atoms of an element gives the sort that its note names. Unless the quantity names an element, that atom can be of another element from one member to the next, as the one that binds comes first. Outside metals each face has its own zero, its vacuum level, so a change of binding energy between faces includes that of their potentials, and spectra wouldn't show it as it stands. Members can differ in their site and coverage, and their own records have the known errors."], "members": [{"member": "bare β-Si₃N₄(0001)", "note": "1s of C in ZrCp(NMe2)3, bonded to 3 H and N; the mean of 4 at -0.14 and 2 at 0.37 in r²SCAN; counted from free ZrCp(NMe2)3's C bonded to 3 H and N; its own record has a doubt; its sort is unchecked against measurements", "r²SCAN": 0.03, "HSE06": 0.06, "PBEsol": -0.01}, {"member": "β-Si₃N₄(0001) with 6.0 NH₂ and 6.0 NH per nm²", "note": "1s of C in ZrCp(NMe2)3 (which has no bond to the surface), bonded to 3 H and N; counted from free ZrCp(NMe2)3's C bonded to 3 H and N; its sort is unchecked against measurements", "r²SCAN": -1.01, "HSE06": -0.98, "PBEsol": -1.06}], "agreement": {"margin": 0.1, "all methods": {"on_each_member's_sign": {"agree": 1, "disagree": 0, "too_close_to_tell": 1}, "on_each_pair's_order": {"agree": 1, "disagree": 0}}, "HSE06 against r²SCAN": {"on_each_member's_sign": {"agree": 1, "disagree": 0, "too_close_to_tell": 1}, "on_each_pair's_order": {"agree": 1, "disagree": 0}, "mean_difference": 0.03, "mean_absolute_difference_as_percent_of_the_mean_size": 5.8, "mean_absolute_difference_in_changes_between_members_as_percent_of_their_mean_size": 0.0}, "PBEsol against r²SCAN": {"on_each_member's_sign": {"agree": 1, "disagree": 0, "too_close_to_tell": 1}, "on_each_pair's_order": {"agree": 1, "disagree": 0}, "mean_difference": -0.045, "mean_absolute_difference_as_percent_of_the_mean_size": 8.7, "mean_absolute_difference_in_changes_between_members_as_percent_of_their_mean_size": 1.0}}}, {"quantity": "shift from free ZrCp(NMe2)3's C bonded to H, 2 C and Zr, in eV", "methods_and_checks": ["Plane-wave PAW DFT in VASP 6.6.1, as the difference of total energies with and without a core hole, corrected on a surface for the hole's periodic images. Each functional takes the same structure, which r²SCAN+rVV10 in our DFT code relaxed, mostly from a learned potential's proposal. Each element's binding energies are tied to one measured line, so the functionals' agreement on their size shows little, and it's their changes between members that test them. The runs have a frozen core, and on our test molecules r²SCAN's 2p shifts of Al, Si, P and S were on average 6 to 7% larger than all-electron PySCF's, by up to 0.6 eV, and some metals' were off by as large a share or more. A small shift whose initial- and final-state parts nearly cancel can be off by a larger one. A member with unlike atoms of an element gives the sort that its note names. Unless the quantity names an element, that atom can be of another element from one member to the next, as the one that binds comes first. Outside metals each face has its own zero, its vacuum level, so a change of binding energy between faces includes that of their potentials, and spectra wouldn't show it as it stands. Members can differ in their site and coverage, and their own records have the known errors."], "members": [{"member": "bare β-Si₃N₄(0001)", "note": "1s of C in ZrCp(NMe2)3, bonded to H, 2 C and Zr; counted from free ZrCp(NMe2)3's C bonded to H, 2 C and Zr; its own record has a doubt; its sort is unchecked against measurements", "r²SCAN": -0.63, "HSE06": -0.71, "PBEsol": -0.56}, {"member": "β-Si₃N₄(0001) with 6.0 NH₂ and 6.0 NH per nm²", "note": "1s of C in ZrCp(NMe2)3 (which has no bond to the surface), bonded to H, 2 C and Zr; counted from free ZrCp(NMe2)3's C bonded to H, 2 C and Zr; its sort is unchecked against measurements", "r²SCAN": -0.57, "HSE06": -0.55, "PBEsol": -0.61}], "agreement": {"margin": 0.1, "all methods": {"on_each_member's_sign": {"agree": 2, "disagree": 0}, "on_each_pair's_order": {"agree": 0, "disagree": 0, "too_close_to_tell": 1}}, "HSE06 against r²SCAN": {"on_each_member's_sign": {"agree": 2, "disagree": 0}, "on_each_pair's_order": {"agree": 0, "disagree": 0, "too_close_to_tell": 1}, "mean_difference": -0.03, "mean_absolute_difference_as_percent_of_the_mean_size": 8.3, "mean_absolute_difference_in_changes_between_members_as_percent_of_their_mean_size": null}, "PBEsol against r²SCAN": {"on_each_member's_sign": {"agree": 2, "disagree": 0}, "on_each_pair's_order": {"agree": 0, "disagree": 0, "too_close_to_tell": 1}, "mean_difference": 0.015, "mean_absolute_difference_as_percent_of_the_mean_size": 9.2, "mean_absolute_difference_in_changes_between_members_as_percent_of_their_mean_size": null}}}]}